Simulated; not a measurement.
{"formula": "FrBi2Cl7", "space_group": "Cmmm", "property": "spin–orbit splittings at the band edges", "method": {"name": "r²SCAN with spin–orbit coupling", "program": "dft", "known_error": "In our tests on 11 semiconductors with no atom heavier than tellurium, r²SCAN's split-off energies were typically 5% under the measured ones (in Carrier and Wei, arXiv:cond-mat/0403409), while its gaps are usually too narrow, and its spin splittings have had only one test against measurement (Sakano et al., arXiv:1205.3005)."}, "notes": ["The bands, and so the gap, were made self-consistent with spin–orbit coupling, with no atom moved.", "The crystal has an inversion, which with time reversal keeps every level twofold, so no band's spins are split.", "Coordinates of k are in the reciprocal axes of the conventional cell.", "The remaining notes are on the crystal's structure and ground state.", "Nearly all the compounds of Fr from which the hull is built are copies of like elements' compounds, so a missing competing phase is likelier than usual.", "Without spin–orbit coupling, the gap in r²SCAN+rVV10 of a compound of Pb, Bi or Po can be far wider than the real one, as it is in PbTe and Bi₂Te₃.", "With spin–orbit coupling a gap in r²SCAN+rVV10 is usually too narrow, so it needn't be nearer the real one than the gap without."], "structure": {"cell": {"a": 8.625, "b": 13.875, "c": 5.406}, "sites": [["Fr", "2a", 0, 0, 0], ["Bi", "4j", 0, 0.3003, 0.5], ["Cl", "2c", 0.5, 0, 0.5], ["Cl", "4i", 0, 0.2856, 0], ["Cl", "8q", 0.188, 0.138, 0.5]], "relaxed_in": "r²SCAN+rVV10", "starting_structure": "a guess, made by putting other elements into another crystal's structure, with its cell estimated from like compounds, by learned potentials and a fit to DFT's volumes"}, "values": {"r²SCAN_gap_without_the_coupling_eV": 2.15, "r²SCAN_gap_with_the_coupling_eV": 1.58, "valence_top_at": "zone-boundary point k = (0.5, 0.5, 0.5)", "conduction_bottom_at": "zone-boundary point k = (0, 0, 0.5)", "valence_spin_splitting_meV": 0, "valence_spin_splitting_coefficient_α_eV_Å": 0, "conduction_spin_splitting_meV": 0, "conduction_spin_splitting_coefficient_α_eV_Å": 0}, "ground_state": {"method": "r²SCAN+rVV10", "program": "dft", "energy_above_hull_meV_per_atom": 35, "magnetic_order": "none"}, "notes_on_the_results": {"notes": ["Without the coupling, neither edge is a threefold level that lies clear of the other bands, so no split-off energy is given."]}, "run_times": {"this_property": ["r²SCAN single point, 2 runs (10 atoms): 11 s (32 k-points) and 20 s (120 k-points) on 4 vCPUs (Intel Xeon).", "r²SCAN single point with band energies, 2 runs (10 atoms, 32 k-points): 13 s (bands at 27 k-points) and 26 s (bands at 60 k-points) on 4 vCPUs (Intel Xeon).", "r²SCAN+SOC single point with band energies (10 atoms, 32 k-points, with a search for the band edges over many further k-points): 2.6 min on 16 vCPUs (Intel Xeon).", "Together these used 47 vCPU-minutes."]}}